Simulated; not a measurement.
{"material": "amorphous SiO₂/largely crystalline HfO₂ with an oxide layer of 75% Ti and 25% Pr", "family": "dipole layers between amorphous silica and largely crystalline hafnia", "design": {"dopant": "Ti", "codopant": "Pr", "share": 25}, "added_cations_1e14_per_cm2": {"Pr": 1.81, "Ti": 5.44}, "method": "Learned potentials made this structure. NEP89 quenched the two films, and PET-MAD relaxed them, and then, with every mass set to 25 u, melted the middle of the stack at 5000 K, held it at 3200 K for 4.5 ps, cooled it to 1400 K in 9 ps and then to 100 K, and relaxed it. r²SCAN in our DFT code at 500 eV (PAW, Γ point, dipole correction) then relaxed it for up to 12 steps, towards 0.12 eV/Å. Atoms tagged 0 stayed where the potentials put them, and those tagged 2 moved as one body. The undoped stacks' and crystalline oxides' values were calculated beforehand in our DFT code, with the same PAW files. A threshold shift is the vacuum step of a blank, which is the same stack with a layer of HfO₂, less this stack's. The learned potential is poor for open 4f shells, so it melted La in place of Pr, and only the DFT relaxation tells the two apart. There Pr is trivalent, with its 4f electrons held in the core, so their levels are left out of the gap.", "check_against_measurements": "This method missed its check: for six elements, differences between mean shifts were 0.32 V off, where 0.25 was allowed and predicting no change gives 0.44. That supports a large change's direction, and not its size. The other quantities are unchecked. No measured shift was compared for Pr. Measured with Ti alone, in other stacks: about +0.25 V for 1 nm of its oxide (Maeng et al., Applied Physics Letters 96, 082905, 2010).", "limits": "There is no silicon channel, gate metal or fixed charge, and the layer was put at the interface by hand. The potentials have no explicit long-range electrostatics. PET-MAD's energies favour large dipoles more than r²SCAN's do, so it probably exaggerates differences between layers. The slab's free faces can set its gap. The melt's height is fixed by an assumed volume for each oxide, which the added thickness mostly repeats.", "note": "This is one small glass. Its step scatters from glass to glass by 0.6 to 1.2 V, depending on the layer, so only the mean of many is a prediction. A state's shares are as our DFT code divides it among the atoms, and another division would give other shares.", "caution": "Some of these results are doubtful; see the notes after them.", "zero_of_the_shifts": "The blank only adds HfO₂ to HfO₂, which should shift nothing, yet its vacuum step lies 0.26 ± 0.05 V from that of the stack with no layer, for an unknown cause. So the zero of these shifts is unsure by about that much, and those from the blank were mostly more negative than the measured ones. This layer's mean shift is negative from the blank and positive from the stack with no layer, so the calculation doesn't show which way it moves a threshold.", "threshold_shift_of_all_cells_V": {"mean": -0.144, "standard_error": 0.068, "cells": 127, "mean_from_the_stack_with_no_layer": 0.122}, "r2SCAN": {"vacuum_step_hafnia_less_silica_eV": -1.143, "slab_gap_eV": 2.804, "highest_filled_state_shares": {"Si": 0.0, "O": 0.95, "Hf": 0.05, "Ti": 0.0, "Pr": 0.0}, "lowest_empty_state_shares": {"Si": 0.01, "O": 0.21, "Hf": 0.02, "Ti": 0.76, "Pr": 0.0}, "threshold_shift_V": -0.709, "largest_force_left_eV_per_angstrom": 0.108, "dopants": {"Pr": {"effective_coordination_number": 6.18, "oxygen_bond_angstrom": 2.457, "share_of_its_oxygens_on_Si": 0.31, "share_of_its_oxygens_on_Hf": 0.62}, "Ti": {"effective_coordination_number": 4.41, "oxygen_bond_angstrom": 1.871, "share_of_its_oxygens_on_Si": 0.57, "share_of_its_oxygens_on_Hf": 0.35}}, "Si_O_Si_bridges": 40, "oxygens_on_one_Si": 16, "O_O_bonds": 0}, "structure_from_the_learned_potentials": {"cell_angstrom": [10.5, 10.5, 29.0], "elements": "Si Si Si O O O O O Si O O O O O O O O O Si O Si O O O Si O O O O O Si O Si O O Si Si O Si Si Si O O O Si O O O Si O O Si O Si Si O O O O O O O O Si O O O Si Si O Si Si Hf O O Hf Hf O Hf O O O O O O Hf O Hf O Hf Hf O O Hf Hf O O O O Hf O O Hf O O O O Hf Hf Hf O Hf O O O O O Hf O O O O O Hf O Hf Hf O Hf O O O Hf O Hf O O O O O Hf O O O O O O O O Ti Ti O O O O O Pr O O O Ti O Ti O Ti Pr Ti", "tags": "10100011001001011011010010101011010110001111011001101101000110010101100012212221222112122222121212221112112111221111212111212122111122222121112111111111111111111111111", "positions_angstrom": [[7.341, 10.096, 11.084], [5.356, 6.507, 5.846], [5.635, 1.399, 9.166], [4.18, 5.397, 5.685], [1.628, 4.806, 5.614], [1.114, 8.47, 7.78], [4.612, 1.719, 10.425], [2.162, 5.809, 14.752], [8.049, 5.33, 6.058], [6.78, 2.412, 8.511], [2.833, 1.064, 12.467], [6.089, 2.103, 5.994], [2.906, 4.525, 7.909], [6.807, 5.894, 11.29], [0.042, 10.028, 5.982], [2.864, 8.736, 13.383], [4.566, 7.082, 12.035], [6.75, 5.894, 5.253], [3.127, 5.561, 9.144], [8.727, 9.266, 10.97], [1.043, 8.726, 6.188], [5.567, 7.718, 9.754], [2.514, 9.02, 5.629], [9.442, 9.755, 8.314], [0.654, 1.804, 9.513], [4.476, 9.098, 7.532], [3.802, 9.773, 10.98], [7.927, 3.803, 6.566], [9.888, 2.217, 13.023], [8.487, 1.21, 6.763], [0.975, 4.628, 11.034], [2.038, 1.053, 9.915], [0.017, 8.71, 8.938], [0.751, 3.486, 14.857], [3.513, 2.834, 5.972], [10.33, 2.144, 14.566], [8.966, 1.889, 11.725], [0.571, 7.324, 5.528], [4.574, 1.642, 6.346], [4.758, 7.742, 8.366], [10.186, 9.01, 11.671], [9.841, 1.412, 10.427], [6.593, 0.164, 9.725], [7.809, 0.827, 12.046], [0.358, 5.767, 5.967], [0.878, 3.343, 10.034], [0.688, 9.014, 10.365], [5.62, 6.753, 7.429], [9.351, 6.058, 8.492], [1.89, 5.638, 10.181], [8.727, 4.818, 9.309], [4.083, 9.208, 5.952], [4.488, 5.293, 10.034], [1.045, 4.882, 13.997], [9.804, 0.37, 7.186], [9.674, 7.362, 9.315], [4.896, 7.964, 5.227], [0.142, 5.61, 7.587], [4.504, 1.344, 7.95], [4.632, 6.118, 17.991], [1.596, 4.424, 12.54], [0.369, 1.413, 7.89], [4.37, 0.25, 5.528], [5.385, 6.445, 10.784], [9.456, 5.36, 5.231], [0.4, 10.23, 12.511], [3.315, 7.041, 8.533], [3.31, 0.824, 10.902], [7.718, 2.097, 16.576], [8.207, 6.273, 7.378], [3.06, 4.377, 6.286], [7.349, 2.369, 6.975], [6.494, 7.412, 18.179], [9.895, 5.232, 23.717], [6.398, 8.039, 23.772], [8.266, 0.08, 19.545], [1.148, 9.19, 23.341], [9.897, 10.482, 23.718], [8.145, 3.939, 23.346], [2.66, 9.156, 19.614], [1.147, 7.72, 21.951], [1.145, 5.195, 21.759], [2.895, 5.232, 23.712], [9.775, 4.064, 19.139], [9.763, 7.146, 16.436], [2.897, 1.356, 22.242], [0.868, 8.738, 14.936], [8.148, 9.189, 23.345], [6.393, 2.789, 23.773], [6.396, 1.353, 22.248], [1.146, 3.94, 23.34], [8.144, 2.468, 21.959], [6.401, 3.796, 19.714], [2.897, 6.606, 22.242], [8.049, 4.859, 19.76], [4.655, 10.445, 21.76], [8.11, 1.142, 17.804], [2.897, 8.042, 23.768], [4.652, 5.196, 21.761], [4.647, 3.939, 23.343], [4.626, 6.851, 14.811], [2.998, 6.309, 20.119], [0.984, 10.389, 19.598], [8.147, 7.719, 21.956], [6.086, 8.991, 16.599], [8.249, 6.158, 18.25], [8.146, 5.192, 21.762], [3.046, 7.536, 18.526], [9.791, 7.68, 18.566], [2.788, 2.486, 18.376], [4.649, 7.72, 21.954], [9.894, 1.353, 22.245], [0.615, 9.122, 17.876], [9.947, 6.389, 20.179], [9.888, 9.18, 19.976], [6.376, 6.383, 20.049], [8.146, 10.443, 21.763], [5.027, 0.105, 15.932], [6.396, 5.23, 23.72], [9.911, 1.19, 20.104], [10.142, 5.66, 14.307], [9.076, 2.241, 15.584], [1.145, 10.445, 21.758], [1.564, 10.026, 16.387], [9.9, 8.041, 23.768], [4.517, 10.351, 19.618], [4.65, 9.19, 23.343], [1.144, 2.468, 21.951], [1.118, 4.969, 19.593], [3.129, 0.247, 15.228], [4.258, 0.654, 17.757], [1.184, 6.535, 18.289], [6.398, 6.603, 22.246], [4.647, 2.47, 21.953], [9.896, 6.604, 22.244], [6.397, 10.48, 23.721], [2.898, 10.482, 23.711], [6.659, 6.515, 16.293], [2.894, 2.792, 23.766], [7.924, 8.77, 18.578], [4.686, 4.802, 19.651], [2.882, 1.161, 20.063], [9.897, 2.791, 23.77], [7.487, 3.699, 16.843], [1.438, 3.851, 17.82], [1.448, 0.986, 17.827], [5.283, 9.356, 14.234], [10.053, 5.269, 11.461], [8.035, 8.072, 14.48], [6.333, 7.954, 15.09], [8.335, 4.917, 11.03], [4.417, 3.515, 17.837], [6.378, 1.582, 15.76], [0.714, 0.84, 14.898], [8.094, 3.226, 11.472], [2.874, 3.79, 19.941], [9.794, 4.745, 16.755], [10.121, 7.803, 12.709], [2.958, 8.323, 16.536], [6.361, 0.653, 20.049], [9.826, 7.567, 14.607], [4.947, 8.527, 18.945], [1.878, 10.395, 13.509], [6.313, 9.206, 11.915], [2.951, 7.494, 14.836], [5.355, 4.671, 16.176], [4.607, 8.866, 12.363]]}, "structure_after_r2SCAN": {"cell_angstrom": [10.5, 10.5, 29.0], "elements": "Si Si Si O O O O O Si O O O O O O O O O Si O Si O O O Si O O O O O Si O Si O O Si Si O Si Si Si O O O Si O O O Si O O Si O Si Si O O O O O O O O Si O O O Si Si O Si Si Hf O O Hf Hf O Hf O O O O O O Hf O Hf O Hf Hf O O Hf Hf O O O O Hf O O Hf O O O O Hf Hf Hf O Hf O O O O O Hf O O O O O Hf O Hf Hf O Hf O O O Hf O Hf O O O O O Hf O O O O O O O O Ti Ti O O O O O Pr O O O Ti O Ti O Ti Pr Ti", "tags": "10100011001001011011010010101011010110001111011001101101000110010101100012212221222112122222121212221112112111221111212111212122111122222121112111111111111111111111111", "positions_angstrom": [[7.296, 10.123, 11.069], [5.356, 6.507, 5.846], [5.622, 1.414, 9.162], [4.18, 5.397, 5.685], [1.628, 4.806, 5.614], [1.114, 8.47, 7.78], [4.597, 1.762, 10.416], [1.985, 5.882, 14.702], [8.049, 5.33, 6.058], [6.78, 2.412, 8.511], [2.8, 1.117, 12.436], [6.089, 2.103, 5.994], [2.906, 4.525, 7.909], [6.809, 5.976, 11.331], [0.042, 10.028, 5.982], [2.744, 8.799, 13.327], [4.525, 7.118, 12.014], [6.75, 5.894, 5.253], [3.161, 5.555, 9.145], [8.682, 9.302, 10.956], [1.043, 8.726, 6.188], [5.572, 7.747, 9.746], [2.514, 9.02, 5.629], [9.442, 9.755, 8.314], [0.621, 1.837, 9.502], [4.476, 9.098, 7.532], [3.766, 9.816, 10.932], [7.927, 3.803, 6.566], [9.804, 2.277, 12.996], [8.487, 1.21, 6.763], [0.97, 4.645, 11.024], [2.009, 1.101, 9.905], [0.017, 8.71, 8.938], [0.6, 3.543, 14.87], [3.513, 2.834, 5.972], [10.186, 2.203, 14.552], [8.902, 1.945, 11.69], [0.571, 7.324, 5.528], [4.574, 1.642, 6.346], [4.758, 7.742, 8.366], [10.139, 9.052, 11.659], [9.789, 1.47, 10.4], [6.553, 0.166, 9.703], [7.738, 0.886, 11.999], [0.358, 5.767, 5.967], [0.846, 3.38, 10.007], [0.661, 9.034, 10.368], [5.62, 6.753, 7.429], [9.351, 6.058, 8.492], [1.961, 5.618, 10.22], [8.698, 4.832, 9.308], [4.083, 9.208, 5.952], [4.543, 5.31, 10.013], [0.883, 4.92, 13.978], [9.804, 0.37, 7.186], [9.668, 7.365, 9.308], [4.896, 7.964, 5.227], [0.142, 5.61, 7.587], [4.504, 1.344, 7.95], [4.433, 6.208, 17.903], [1.502, 4.398, 12.559], [0.369, 1.413, 7.89], [4.37, 0.25, 5.528], [5.389, 6.49, 10.788], [9.456, 5.36, 5.231], [0.312, 10.295, 12.485], [3.315, 7.041, 8.533], [3.286, 0.868, 10.879], [7.527, 2.181, 16.497], [8.207, 6.273, 7.378], [3.06, 4.377, 6.286], [7.349, 2.369, 6.975], [6.295, 7.486, 18.111], [9.682, 5.291, 23.645], [6.186, 8.098, 23.7], [8.055, 0.152, 19.469], [0.936, 9.249, 23.269], [9.684, 10.541, 23.646], [7.933, 3.999, 23.274], [2.473, 9.215, 19.6], [0.934, 7.78, 21.879], [0.933, 5.255, 21.687], [2.683, 5.292, 23.641], [9.559, 4.13, 19.091], [9.61, 7.196, 16.364], [2.684, 1.416, 22.171], [0.713, 8.804, 14.903], [7.936, 9.248, 23.274], [6.181, 2.849, 23.701], [6.183, 1.412, 22.176], [0.934, 4.0, 23.269], [7.932, 2.528, 21.887], [6.182, 3.88, 19.624], [2.685, 6.666, 22.171], [7.836, 4.94, 19.688], [4.443, 10.505, 21.688], [7.891, 1.211, 17.722], [2.685, 8.102, 23.696], [4.44, 5.256, 21.689], [4.435, 3.999, 23.271], [4.467, 6.92, 14.773], [2.801, 6.377, 20.042], [0.791, 10.454, 19.538], [7.935, 7.778, 21.885], [5.922, 9.075, 16.533], [8.06, 6.224, 18.164], [7.933, 5.252, 21.691], [2.834, 7.625, 18.472], [9.601, 7.746, 18.501], [2.577, 2.568, 18.311], [4.437, 7.78, 21.883], [9.682, 1.413, 22.174], [0.509, 9.136, 17.832], [9.733, 6.459, 20.107], [9.69, 9.251, 19.886], [6.172, 6.454, 19.97], [7.934, 10.503, 21.691], [4.868, 0.174, 15.884], [6.184, 5.29, 23.648], [9.704, 1.251, 20.026], [9.962, 5.679, 14.247], [8.905, 2.308, 15.531], [0.933, 10.505, 21.687], [1.4, 10.09, 16.345], [9.687, 8.101, 23.697], [4.313, 10.418, 19.556], [4.438, 9.249, 23.272], [0.932, 2.528, 21.88], [0.902, 5.025, 19.534], [2.968, 0.308, 15.166], [4.064, 0.708, 17.683], [0.976, 6.563, 18.222], [6.186, 6.663, 22.175], [4.435, 2.53, 21.882], [9.684, 6.664, 22.173], [6.185, 10.539, 23.65], [2.686, 10.542, 23.64], [6.52, 6.618, 16.216], [2.682, 2.852, 23.695], [7.727, 8.838, 18.505], [4.47, 4.881, 19.567], [2.68, 1.231, 19.992], [9.685, 2.851, 23.698], [7.313, 3.786, 16.753], [1.204, 3.905, 17.763], [1.247, 1.047, 17.771], [5.143, 9.442, 14.174], [10.07, 5.362, 11.392], [7.912, 8.175, 14.423], [6.209, 8.035, 15.034], [8.338, 4.995, 11.033], [4.177, 3.603, 17.738], [6.185, 1.672, 15.681], [0.566, 0.897, 14.868], [8.054, 3.304, 11.455], [2.667, 3.857, 19.877], [9.609, 4.802, 16.717], [10.067, 7.83, 12.674], [2.82, 8.407, 16.473], [6.155, 0.719, 19.982], [9.691, 7.616, 14.562], [4.744, 8.605, 18.866], [1.805, 10.47, 13.479], [6.259, 9.24, 11.897], [2.795, 7.562, 14.786], [5.189, 4.768, 16.096], [4.542, 8.915, 12.339]]}, "notes_on_the_results": {"known_limit": "Where our DFT code holds a lanthanide's 4f shell in the core, it uses pslibrary's PAW files with an added f projector. That projector was set by agreement with VASP, so a repeat in VASP isn't wholly independent. "}, "run_times": ["melt and quench of 2 cells with the learned potential PET-MAD, 64 runs (167 atoms): 2,218 to 6,392 s each on 4 vCPUs (AMD EPYC, Intel Xeon).", "r²SCAN relaxation in our DFT code, 128 runs (167 atoms): 130 to 1,013 s each on 16 vCPUs (AMD EPYC, Intel Xeon).", "HSE06 single point in our DFT code, 4 runs (167 atoms): 500 to 757 s each on 16 vCPUs (AMD EPYC)."]}